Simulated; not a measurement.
{"formula": "NaTlBe2F6", "space_group": "C2/c", "property": "spin–orbit splittings at the band edges", "method": {"name": "r²SCAN with spin–orbit coupling", "program": "dft", "known_error": "In our tests on 11 semiconductors with no atom heavier than tellurium, r²SCAN's split-off energies were typically 5% under the measured ones (in Carrier and Wei, arXiv:cond-mat/0403409), while its gaps are usually too narrow, and its spin splittings have had only one test against measurement (Sakano et al., arXiv:1205.3005)."}, "notes": ["The bands, and so the gap, were made self-consistent with spin–orbit coupling, with no atom moved.", "The crystal has an inversion, which with time reversal keeps every level twofold, so no band's spins are split.", "Coordinates of k are in the reciprocal axes of the conventional cell.", "The remaining notes are on the crystal's structure and ground state.", "Without spin–orbit coupling, the gap in r²SCAN of a halide of Tl or Pb is typically about 10% too narrow.", "With spin–orbit coupling a gap in r²SCAN is usually too narrow, so it needn't be nearer the real one than the gap without."], "structure": {"cell": {"a": 10.044, "b": 10.127, "c": 5.178, "beta": 99.46}, "sites": [["Na", "4e", 0, 0.1053, 0.25], ["Tl", "4e", 0, 0.6942, 0.25], ["Be", "8f", 0.2213, 0.419, 0.2981], ["F", "8f", 0.1256, 0.0744, 0.6524], ["F", "8f", 0.154, 0.2854, 0.2551], ["F", "8f", 0.1694, 0.4928, 0.5388]], "relaxed_in": "r²SCAN", "starting_structure": "a calculated one from the Alexandria database"}, "values": {"r²SCAN_gap_without_the_coupling_eV": 5.76, "r²SCAN_gap_with_the_coupling_eV": 5.46, "valence_top_at": "near k = (0.58, 0, −0.54)", "conduction_bottom_at": "zone-boundary point k = (0, 1, 0)", "valence_spin_splitting_meV": 0, "valence_spin_splitting_coefficient_α_eV_Å": 0, "conduction_spin_splitting_meV": 0, "conduction_spin_splitting_coefficient_α_eV_Å": 0}, "ground_state": {"method": "r²SCAN", "program": "dft", "energy_above_hull_meV_per_atom": 17, "magnetic_order": "none"}, "notes_on_the_results": {"notes": ["Without the coupling, neither edge is a threefold level that lies clear of the other bands, so no split-off energy is given."]}, "run_times": {"this_property": ["r²SCAN+SOC single point with band energies (20 atoms, 40 k-points, with a search for the band edges over many further k-points): 18 s on 16 vCPUs (Intel Xeon)."]}}